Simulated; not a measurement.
{"formula": "Cu2NiTeO6", "space_group": "I2_12_12_1", "property": "refractive index and optical absorption", "method": {"name": "r²SCAN+U by independent particles, moved to HSE06's gap, without excitons, local fields, phonons or spin–orbit coupling", "program": "dft", "known_error": "We have no test on magnets, and in our tests on 54 other crystals with direct gaps over 1.2 eV, it missed the refractive index measured below the gap by 3% on average."}, "notes": ["The onsets share the error of HSE06's gap. In our tests on 44 magnetic insulators of 3d metals, HSE06 missed the measured gap, mostly an edge of absorption, by 0.7 eV on average, and was usually too wide.", "Coordinates of k are in the reciprocal axes of the conventional cell.", "The remaining notes are on the crystal's structure and ground state.", "r²SCAN binds monovalent Cu in oxides too weakly against divalent Cu and the metal, by about 0.1 eV for each Cu atom in our test against measurement. So it makes Cu₂O unstable against CuO and Cu, though the real one is stable.", "r²SCAN+U can choose the wrong magnetic order, or give one to a crystal that really has none."], "caution": "Some of these results are doubtful; see the notes after them.", "values": {"refractive_index_at_long_wavelengths": 2.12, "electronic_permittivity": 4.48, "refractive_index_at_589_nm": 2.21, "refractive_index_at_589_nm_by_polarisation": {"along a": 2.2, "along b": 2.2, "along c": 2.23}, "birefringence_at_long_wavelengths": 0.027, "birefringence_at_589_nm": 0.033, "abbe_number": 13, "onset_of_direct_absorption_at_1_per_μm_eV": 3.06, "onset_above_band_gap_eV": 0.01, "onset_of_direct_absorption_at_10_per_μm_eV": 3.26, "direct_absorption_at_589_nm_per_μm": 0, "efficiency_of_an_ideal_solar_cell_0.5_μm_thick_by_direct_absorption_percent": 3.9}, "structure": {"cell": {"a": 9.518, "b": 9.535, "c": 9.596}, "sites": [["Cu", "4a", 0.0294, 0, 0.25], ["Cu", "4b", 0.25, 0.4711, 0], ["Cu", "4c", 0, 0.25, 0.0274], ["Cu", "4c", 0, 0.25, 0.5298], ["Ni", "4a", 0.539, 0, 0.25], ["Ni", "4b", 0.25, 0.959, 0], ["Te", "8d", 0.2477, 0.2492, 0.2508], ["O", "8d", 0.103, 0.368, 0.1688], ["O", "8d", 0.1077, 0.1287, 0.6659], ["O", "8d", 0.1255, 0.3318, 0.8901], ["O", "8d", 0.1275, 0.1761, 0.3945], ["O", "8d", 0.1746, 0.1031, 0.1333], ["O", "8d", 0.1785, 0.3959, 0.6316]], "relaxed_in": "r²SCAN+U (U = 2.4 eV on Ni)", "starting_structure": "a calculated one from the Materials Project"}, "ground_state": {"method": "r²SCAN+U", "program": "dft", "energy_above_hull_meV_per_atom": 21, "magnetic_order": "ferrimagnetic"}, "notes_on_the_results": {"notes": ["Every transition is moved up by 1.97 eV, which makes the least direct gap 3.06 eV, as in HSE06. That is also its band gap, to within 0.02 eV.", "The transition across r²SCAN+U's least direct gap, at a point near k = (0.25, 0.17, 0), is weak: its Kane energy 2|p|²/m is 0.02 eV, as a mean over polarisations (0.00 along a, 0.01 along b and 0.07 along c). The first transition at that point whose mean Kane energy is 1 eV or more lies 3.05 eV higher.", "Up to 10 eV, the mean ε₂, smoothed by 0.1 eV, has peaks of 2.9 at 4.1 eV, 3.8 at 6.1 eV and 2.6 at 8.6 eV.", "Sunlight (AM1.5G) offers 1.6 mA/cm² above the band gap of 3.04 eV, of which a film 500 nm thick on a mirror, with no reflection at its front, absorbs 1.6. With only the radiative loss of a perfect absorber with that gap, a film's efficiency would be 3.9%. That is as uncertain as the absorption near the edge.", "The shift exceeds the gap that it corrects, so the strength of the absorption near the edge is uncertain. Where that absorption is strong, the index is uncertain too, even at long wavelengths. In a magnet one shift for all transitions is crude, and those within an ion's own shell, which colour many such crystals, are missing. If p, d or f levels of Te form a band edge, spin–orbit coupling mixes them, which can brighten a weak or forbidden transition, though not one that parity forbids.", "The remaining notes are on the crystal's structure and ground state.", "The crystal has moments on Cu, which has no U, and in our tests on such compounds the gap in r²SCAN+U was typically a third of HSE06's."]}, "run_times": {"this_property": ["HSE06 single point with band energies (40 atoms, 3×3×3 k-mesh, bands at 6 k-points, spin-polarised): 3.8 min on 32 vCPUs (Intel Xeon).", "r²SCAN+U single point with independent-particle optics (40 atoms, 96 k-points, 48-point k-mesh for the optics, 340 bands, k·p interpolation between the k-points, spin-polarised): 2.2 min on 16 vCPUs (AMD EPYC).", "r²SCAN+U single point with independent-particle optics (40 atoms, 96 k-points, 1 k-point for the optics, 69 empty bands, spin-polarised): 3.0 min on 16 vCPUs (AMD EPYC).", "Together these used 3.4 vCPU-hours."]}}